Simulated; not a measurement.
{"formula": "ScZnAlSn", "space_group": "Pmmm", "property": "electric field gradients and quadrupole couplings", "method": {"name": "r²SCAN", "program": "dft", "known_error": "In our tests on 74 crystals, 83 quadrupole couplings of various elements lay typically 10% from the measured ones, and within 25% four times in five, though small ones can be far off."}, "notes": ["The gradients are for atoms at rest. Vzz is the tensor's principal value of largest size. A coupling is the size of eQVzz/h, for the isotope's tabulated quadrupole moment Q (Stone, IAEA, INDC(NDS)-0833, 2021).", "Spin–orbit coupling is left out, which can move the gradients at and beside Sn. In our tests it moved some heavy elements' by next to nothing, and Bi's in Bi₂Se₃ by over half.", "The remaining notes are on the crystal's structure and ground state.", "r²SCAN puts grey tin, the reference for Sn, about 0.1 eV per atom too far below white tin, the metal (against the real difference in Mehl et al., arXiv:2010.07168). So a metal's formation energy can be about 0.1 eV too high for each Sn atom, as our fit to measured intermetallics also finds, with a wide scatter. That changes its energy above the hull only where elemental Sn is a competing phase."], "caution": "Some of these results are doubtful; see the notes after them.", "values": {"sites": {"Sc": {"Vzz_1e21_V_per_m2": -0.86, "asymmetry": 0.0, "isotope": "45Sc", "quadrupole_coupling_size_MHz": 4.58, "highest_NQR_line_MHz": 0.982}, "Zn": {"Vzz_1e21_V_per_m2": 2.94, "asymmetry": 0.98, "isotope": "67Zn", "quadrupole_coupling_size_MHz": 8.67, "highest_NQR_line_MHz": 2.3}, "Al": {"Vzz_1e21_V_per_m2": 2.21, "asymmetry": 0.56, "Vzz_axis": "along c", "isotope": "27Al", "quadrupole_coupling_size_MHz": 7.82, "highest_NQR_line_MHz": 2.23}, "Sn": {"Vzz_1e21_V_per_m2": 15.5, "asymmetry": 0.02}}}, "structure": {"cell": {"a": 4.18, "b": 4.207, "c": 4.229}, "sites": [["Sc", "1a", 0, 0, 0], ["Zn", "1g", 0, 0.5, 0.5], ["Al", "1f", 0.5, 0.5, 0], ["Sn", "1d", 0.5, 0, 0.5]], "relaxed_in": "r²SCAN", "starting_structure": "a calculated one from the Alexandria database"}, "ground_state": {"method": "r²SCAN", "program": "dft", "energy_above_hull_meV_per_atom": 58, "magnetic_order": "none"}, "notes_on_the_results": {"notes": ["By Löwdin's projections, Al's p orbital along the axis of Vzz holds 0.72 electrons, and the two across it 0.88 each on average. These counts move charge from anions to cations, so they compare only between sites with like neighbours, and to about 0.03 electron. In our tests an imbalance of under 0.2 electron followed the gradient poorly.", "At Sc, Zn and Sn, a coarser mesh of k-points may change the gradient by up to a quarter, or by 0.04 × 10²¹ V/m² where it is small.", "Where the asymmetry is near 1, Vzz's sign and axis say little."]}, "run_times": {"this_property": ["r²SCAN single point with electric field gradients, 2 runs (4 atoms): 11 s (5,096 k-points) and 19 s (13,600 k-points) on 16 vCPUs (AMD EPYC).", "r²SCAN single point (4 atoms, 2,662 k-points): 24 s on 4 vCPUs (AMD EPYC).", "Together these used 9.6 vCPU-minutes."]}}